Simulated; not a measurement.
{"reaction": "LaCl3 + NH3 → LaCl2(NH2) + HCl", "what": "Exchange of Cl in lanthanum trichloride with NH3, in the gas", "ligands": {"NH2": "amido"}, "about": "Each species is calculated as one uncharged molecule in vacuum, in its lowest form found, whatever its form in a real solid, liquid or vapour. Molecules are chosen to fill series, and some have never been made.", "series": ["Exchange of Cl in MCl3 with NH3, in the gas", "Exchange of X in LaX3 with NH3, in the gas"], "method": {"program": "The DFT code, in Gaussian basis sets, with all electrons and scalar relativity (X2C).", "structures": "Shapes, conformers and spins were searched with the learned potential OrbMol-v2. The lowest few of each spin were then relaxed in PBE0-D3(BJ), which also gave the harmonic vibrations. That used x2c-TZVPPall on C and H, and the energies' basis on other atoms.", "energies": "Single points on those structures, each with a search for lower electronic states, in x2c-TZVPPall (quadruple zeta from K on) with added diffuse functions, and with no counterpoise correction. Open shells are unrestricted, and so is a singlet where that lowers it. Each species has the spin that is lowest in ωB97M-V, which is the main method. ωB97M(2) is a double hybrid.", "CCSD(T)": "On restricted Hartree–Fock orbitals, in x2c-TZVPPall, plus MP2's change on going to x2c-QZVPPall with added diffuse functions. Hf to Hg instead have cc-pwCVTZ-PP and cc-pwCVQZ-PP, with core potentials. The valence is correlated, with any shells just under it, and the rest is frozen. It isn't extrapolated to a complete basis.", "thermal_terms": "An ideal gas at 1 bar, of rigid rotors with PBE0-D3(BJ)'s unscaled harmonic vibrations. The entropy of modes under about 100 cm⁻¹ is damped by Grimme's formula. Only one conformer counts, so entropies and free energies of floppy molecules are rough. All the methods share these terms, and the spin–orbit shift.", "charges_and_bond_orders": "Intrinsic charges and spin populations come from the DFT code's own form of intrinsic atomic orbitals, and bond orders are Wiberg–Mayer indices in similar orbitals.", "spin_orbit_coupling": "Its shift is that of self-consistent two-component PBE0, in a triple-zeta basis with spin–orbit core potentials on heavy atoms. A light degenerate radical has its first-order lowering instead, and a free F, Cl or Br atom has its hydride's shift plus that lowering (an atom's from the DFT code's built-in PBE atom)."}, "check_against_measurements": "This reaction counts as unchecked, as the check had too few cases like it. On 30 measured exchange enthalpies (nearly all the mean, per ligand, of replacing all of a centre's halides, methyls or hydrides with HF or water), ωB97M-V is off by a mean of 5 kJ/mol (11%), and passes the marks that were set beforehand.", "check_of_the_search": "Of 139 random reactions that were searched again, with 2.5 times the effort and other random starts, 0 of 263 species and 2 of 32 saddles came out over 4 kJ/mol lower. The largest fall in a barrier was 41 kJ/mol (13%). The reaction enthalpies moved by a mean of 0.1 kJ/mol (0.04%). That leaves out 1 whose repeat hadn't ended.", "products_less_reactants": {"enthalpy_at_298_K_kJ_per_mol": {"ωB97M-V": 117.4, "PBE0-D3(BJ)": 118.7, "r²SCAN-D4": 120.6, "ωB97M(2)": 117.9, "CCSD(T)": 116.2}, "agreement": "The 5 values agree on its sign. They span 4 kJ/mol, or 4% of ωB97M-V's.", "its_parts_kJ_per_mol": {"ωB97M-V electronic energy": 129.2, "spin–orbit shift": -0.1, "PBE0-D3(BJ) zero-point energy": -12.4, "heating to 298 K": 0.6}, "PBE0-D3(BJ)_entropy_at_298_K_J_per_mol_K": 4, "ωB97M-V_Gibbs_energy_at_1_bar_kJ_per_mol": {"298 K": 116, "500 K": 114, "700 K": 112}, "D3(BJ)_dispersion's_part_of_PBE0's_value_kJ_per_mol": -0.1}, "barrier": {"path": "One step, in the reactant's spin, in which one molecule of the co-reactant binds to the centre, and passes a hydrogen to the leaving ligand's donor atom. No other mechanism was searched, and one may be faster. Any complex of the two reactants isn't calculated here. Where a Lewis acid meets a base such as NH3 or H2O, the barrier from their complex can be higher by 100 kJ/mol or more.", "no_result": "The learned potential OrbMol-v2 found a saddle point, but neither PBE0-D3(BJ) nor ωB97M-V gave one from it that joins these reactants and products. That doesn't show that there is none."}, "species": [{"species": "LaCl3", "name": "lanthanum trichloride", "formula": "Cl3La", "spin": "singlet", "starts_relaxed": {"by the learned potential": 16, "by DFT, until clearly higher": 3}, "in_PBE0-D3(BJ)": {"bonds_to_the_centre": [{"ligand": "Cl", "count": 3, "distances_Å": {"La–Cl": 2.573}, "bond_order": 1.01, "relaxed_force_constant_N_per_m": 160, "ligand's_intrinsic_charge_e": -0.4}], "angles_degrees": {"Cl–La–Cl": [119]}, "centre's_charge_e": {"intrinsic": 1.2, "Bader": 2.11}, "dipole_moment_D": 1.69, "highest_filled_level_eV": -8.9, "orbital_gap_eV": 6.33, "zero_point_energy_kJ_per_mol": 6.7, "entropy_at_298_K_J_per_mol_K": 358, "strongest_harmonic_infrared_bands_[cm⁻¹,km/mol]": [[311, 1], [326, 297]], "atoms_Å": "La 0.000 0.000 0.000; Cl 1.425 -1.490 -1.539; Cl 0.240 2.557 -0.159; Cl -1.061 -1.029 2.106"}}, {"species": "NH3", "name": "ammonia", "formula": "H3N", "smiles": "N", "spin": "singlet"}, {"species": "LaCl2(NH2)", "name": "amidodichlorolanthanum", "formula": "H2Cl2LaN", "spin": "singlet", "starts_relaxed": {"by the learned potential": 24, "by DFT, until clearly higher": 3}, "in_PBE0-D3(BJ)": {"bonds_to_the_centre": [{"ligand": "Cl", "count": 2, "distances_Å": {"La–Cl": 2.612}, "bond_order": 0.93, "relaxed_force_constant_N_per_m": 148, "ligand's_intrinsic_charge_e": -0.45}, {"ligand": "NH2", "count": 1, "distances_Å": {"La–N": 2.211}, "bond_order": 1.17, "relaxed_force_constant_N_per_m": 223, "ligand's_intrinsic_charge_e": -0.32}], "angles_degrees": {"Cl–La–Cl": [128], "Cl–La–N": [116]}, "centre's_charge_e": {"intrinsic": 1.22, "Bader": 2.1}, "dipole_moment_D": 3.12, "highest_filled_level_eV": -7.7, "orbital_gap_eV": 5.68, "zero_point_energy_kJ_per_mol": 67.0, "entropy_at_298_K_J_per_mol_K": 367, "strongest_harmonic_infrared_bands_[cm⁻¹,km/mol]": [[302, 145], [386, 69], [528, 344], [1534, 34], [3514, 21]], "atoms_Å": "La 0.000 0.000 0.000; Cl 0.168 -2.607 -0.014; Cl 0.203 1.647 -2.018; N -0.368 0.932 1.971; H -0.463 1.923 2.164; H -0.475 0.451 2.858"}}, {"species": "HCl", "name": "hydrogen chloride", "formula": "HCl", "smiles": "Cl", "spin": "singlet"}], "run_times": ["search over shapes, conformers and spins, with the learned potential OrbMol-v2, 4 runs (2 to 6 atoms): 9 to 18 s each on 4 vCPUs (AMD EPYC).", "PBE0-D3(BJ) relaxations and vibrations, in the DFT code, 4 runs (2 to 6 atoms): 4 to 390 s each on 4 vCPUs (AMD EPYC).", "single points in four functionals, with PBE0's charges and bond orders, in the DFT code, 4 runs (2 to 6 atoms): 8 to 124 s each on 4 vCPUs (AMD EPYC, Intel Xeon).", "PBE0 single points without and with spin–orbit coupling, in the DFT code, 4 runs (2 to 6 atoms): 3 to 11 s each on 4 vCPUs (AMD EPYC).", "CCSD(T) in a triple-zeta basis, and MP2 in a quadruple-zeta one, in the DFT code (4 atoms): 38 s on 8 vCPUs (AMD EPYC).", "CCSD(T) in a triple-zeta basis, and MP2 in a quadruple-zeta one, in the DFT code, 2 runs (2 to 4 atoms): 3 s each on 4 vCPUs (AMD EPYC).", "CCSD(T) in a triple-zeta basis, and MP2 in a quadruple-zeta one, in the DFT code (6 atoms): 35 s on 16 vCPUs (AMD EPYC).", "search for the saddle point, with the learned potential OrbMol-v2 (8 atoms): 102 s on 4 vCPUs (AMD EPYC).", "PBE0-D3(BJ) saddle search and vibrations, in the DFT code (8 atoms): 766 s on 4 vCPUs (AMD EPYC).", "ωB97M-V saddle search, relaxations and vibrations, in the DFT code (8 atoms): 552 s on 8 vCPUs (AMD EPYC)."]}